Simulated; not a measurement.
{"formula": "BaCaSi", "space_group": "Pnma", "property": "effective masses", "method": {"name": "r²SCAN without spin–orbit coupling or phonons, as the bare bands' conductivity masses, averaged over each edge's carriers at 300 K", "program": "The DFT code and BoltzTraP2 26.3.1", "known_error": "In our tests against HSE06 with spin–orbit coupling, r²SCAN's mean masses were 8% off for the electrons of 12 semiconductors and 13% off for the holes of nine, which were mostly too light."}, "notes": ["A carrier's mass is the harmonic mean over directions.", "The distance to the next band is the least at one k-point, among the states within 0.1 eV of the edge."], "caution": "The crystal's structure or ground state is in some doubt; see the notes after the results.", "values": {"electron_mass_mₑ": 0.35, "electron_masses_by_direction_mₑ": {"along b": 0.21, "along c": 0.46, "along a": 0.58}, "electron_density_of_states_mass_mₑ": 0.35, "effective_density_of_conduction_states_at_300_K_per_cm3": 5.3e+18, "conduction_bottom_at": "Γ", "distance_to_the_next_conduction_band_eV": 0.45, "hole_mass_mₑ": 0.99, "hole_masses_by_direction_mₑ": {"along b": 0.55, "along a": 1.2, "along c": 2.8}, "hole_density_of_states_mass_mₑ": 1.5, "effective_density_of_valence_states_at_300_K_per_cm3": 4.5e+19, "valence_top_at": "Γ", "distance_to_the_next_valence_band_eV": 0.04}, "structure": {"cell": {"a": 8.569, "b": 5.076, "c": 9.125}, "sites": [["Ba", "4c", 0.0273, 0.25, 0.1768], ["Ca", "4c", 0.1418, 0.25, 0.5754], ["Si", "4c", 0.2825, 0.25, 0.8927]], "relaxed_in": "r²SCAN", "starting_structure": "a calculated one from the Materials Project"}, "ground_state": {"method": "r²SCAN", "program": "dft", "energy_above_hull_meV_per_atom": 0, "magnetic_order": "none"}, "notes_on_the_results": {"notes": ["The remaining notes are on the crystal's structure and ground state.", "In r²SCAN, a gap as narrow as this crystal's is often half the real one, or less."]}, "run_times": {"this_property": ["r²SCAN single point with band energies, 6 runs (12 atoms, 60 k-points): from 6 s (bands at 36 k-points) to 20 s (bands at 141 k-points) on 16 vCPUs, summing to 92 s.", "BoltzTraP2, band interpolation and Boltzmann transport (12 atoms, 8 bands, 624 irreducible k-points): 11 s on 4 vCPUs (Intel Xeon).", "Together these used 25 vCPU-minutes."]}}